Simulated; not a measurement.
{"formula": "Na2NiF5", "space_group": "C2/c", "property": "magnetic ground state among collinear orders", "method": {"name": "r²SCAN+U (U = 2.4 eV on Ni)", "program": "dft", "known_error": "On oxides and halides with a U in our tests, it told rightly whether a magnet has a net moment or is an antiferromagnet in 158 of 184, missed measured ordered moments by 0.3 μB on average, and gave an order to 10 of 11 that really have none. Its competing phases and elements may have used any of our builds. Put on one zero, their energies agreed within 0.13 meV per atom in nine of ten, but about one magnetic run in fifty ended in another state."}, "notes": ["The moments are spins alone, and a site's is that within a sphere whose radius is about 0.4 of its atom's shortest bond.", "In our tests on five chlorides and bromides, the gap in r²SCAN with a U was up to 1.5 eV too narrow. We have tested no fluoride, whose gap may be several eV too narrow."], "caution": "Some of these results are doubtful; see the notes after them.", "values": {"magnetic_order": "antiferromagnetic", "kind_of_order_is_decided_in_this_method": true, "net_moment_μB_per_formula_unit": 0.0, "site_moments_μB": {"Ni": [0.92, -0.92]}, "list_of_orders": [{"order": "spins opposed in all of the Ni–Ni pairs at 3.74 Å, all at 5.22 Å, half at 5.91 Å and half at 6.31 Å", "energy_meV_per_magnetic_atom": -18.4}, {"order": "the ground state's order (spins opposed in all of the Ni–Ni pairs at 3.74 Å, none at 5.22 Å, all at 5.91 Å and none at 6.31 Å)", "energy_meV_per_magnetic_atom": -18.3}, {"order": "spins opposed in all of the Ni–Ni pairs at 3.74 Å, none at 5.22 Å, none at 5.91 Å and all at 6.31 Å", "energy_meV_per_magnetic_atom": -18.3}, {"order": "spins opposed in half of the Ni–Ni pairs at 3.74 Å, all at 5.22 Å, half at 5.91 Å and half at 6.31 Å", "energy_meV_per_magnetic_atom": -9.2}, {"order": "parallel spins", "energy_meV_per_magnetic_atom": 0}]}, "structure": {"cell": {"a": 11.472, "b": 5.203, "c": 7.484, "beta": 115.88}, "sites": [["Na", "8f", 0.1391, 0.4914, 0.2717], ["Ni", "4a", 0, 0, 0], ["F", "4e", 0, 0.157, 0.25], ["F", "8f", 0.0724, 0.2961, 0.9692], ["F", "8f", 0.1592, 0.1367, 0.6376]], "relaxed_in": "r²SCAN+U (U = 2.4 eV on Ni)", "starting_structure": "a calculated one from the Alexandria database"}, "ground_state": {"method": "r²SCAN+U", "program": "dft", "energy_above_hull_meV_per_atom": 9}, "notes_on_the_results": {"notes": ["By their coarse meshes of k-points, the list's energies can be several meV off.", "The crystal lies 9 meV per atom above another structure of this formula, one built by analogy with a form of Na₂MnF₅, in space group P2_1/c.", "Spins are opposed in all of the Ni–Ni pairs at 3.74 Å and in none at 5.20 Å. The spins form alternating (001) layers, 3.4 Å apart.", "This is the lowest state found from ten collinear starts. The list's distances and energies, per Ni, are from rougher runs with fewer k-points, on the structure relaxed from parallel spins. With the two compared states relaxed and with the full k-points, this state lies 19.5 meV per Ni below parallel spins. The order that is lowest in the list has no final run to set against this one, so the pattern of the opposed spins is in doubt. The list leaves out further states, from −9.2 up.", "The electrons with a U may settle in several states, and this is the lowest that a search found in this cell. A run that starts from free atoms' orbitals, with high parallel spins, ends instead in another insulating state with moments of 2.2 μB. That lies 44 meV per atom above the lowest state that a search of the orbitals finds, with both on a starting guess that a learned potential had relaxed and DFT hadn't."]}}